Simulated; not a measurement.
{"formula": "LiMgVO4", "space_group": "Cmcm", "property": "the electronic and static permittivities, Born charges and optical vibrations at Γ", "method": {"name": "a repeat of the dielectric response, starting from the crystal as relaxed in r²SCAN", "program": "VASP 6.6.1", "run_in": "r²SCAN", "the_first_calculation_was_run_in": "r²SCAN", "as_run": ["VASP calculated the response to a field from finite fields, and the vibrations at Γ from displacements in r²SCAN, for the crystal as our DFT code relaxed it."], "by_quantity": ["birefringence: r²SCAN, of the electrons alone, at long wavelengths; in size", "refractive index: r²SCAN, of the electrons alone, at long wavelengths"], "the_first_calculation_in_general": "Perturbation theory gives the electronic permittivity and, except in most magnets, the Born charges. Where it can't take the ground state's functional, another stands in. Harmonic vibrations give the ions' part. Against measurements, r²SCAN's electronic permittivity was typically 5% off (HSE06's 2%), at worst 31% high or 66% low, and the top frequency 3%. Across 120 crystals, r²SCAN's static permittivity was typically 4% off below 20, and 21% above. Our DFT code gives the electrons' response and force constants. A repeat uses VASP. Our own scripts take slopes where runs give only forces or Berry phases, impose symmetry and sum rules, find the modes, and apply Gonze and Lee's formulas.", "caveats": ["VASP's response to a field is on a fixed k-mesh, and unlike our DFT code's has no test of its own error."]}, "notes": ["VASP calculated the response to a field from finite fields, and the vibrations at Γ from displacements in r²SCAN, for the crystal as our DFT code relaxed it.", "VASP's response to a field is on a fixed k-mesh, and unlike our DFT code's has no test of its own error. We set its finite fields up to 2.5 times as strong as those from which VASP warns of tunnelling."], "values": {"electronic_permittivity": 3.38, "static_permittivity": 8.8, "refractive_index": 1.84, "birefringence": 0.021, "lowest_optical_vibration_at_Γ_in_cm⁻¹": 117, "highest_vibration_at_Γ_without_the_longitudinal_shift_in_cm⁻¹": 923, "highest_vibration_at_Γ_with_the_longitudinal_shift_in_cm⁻¹": 988}, "structure": {"cell": {"a": 5.624, "b": 8.571, "c": 6.216}, "sites": [["Li", "4c", 0, 0.3376, 0.25], ["Mg", "4a", 0, 0, 0], ["V", "4c", 0, 0.6455, 0.25], ["O", "8f", 0, 0.241, 0.5298], ["O", "8g", 0.2448, 0.5199, 0.25]], "relaxed_in": "r²SCAN", "starting_structure": "a measured one from the Crystallography Open Database"}, "notes_on_the_results": {"notes": ["Electronic permittivity ε∞, with the ions held: 3.36 along a, 3.43 along b and 3.36 along c, with a mean of 3.38. Well below the gap and above the vibrations, the mean gives a refractive index of 1.840, and the birefringence is 0.021.", "Born charges in e, as means over directions: Li +1.07 (principal values +0.86, +1.08 and +1.28), Mg +2.48 (principal values +2.06, +2.55 and +2.83), V +3.32, O1 −1.64 (principal values −2.91, −1.08 and −0.94), O2 −1.79 (principal values −3.04, −1.19 and −1.14).", "Static permittivity, with the ions free and the cell held: 11.5 along a, 7.99 along b and 6.91 along c, with a mean of 8.81. Of the 5.43 that the ions add to the mean, 1.37 comes from the vibration at 192 cm⁻¹ (kinetic energy 50% O and 43% Li), 0.88 from that at 317 cm⁻¹ (66% Mg, 24% O and 10% V) and 0.84 from that at 329 cm⁻¹ (69% Mg and 22% O). The polar vibrations' mean frequency, weighted by what each adds and taken over inverse squares, is 284 cm⁻¹.", "Optical vibrations at Γ, without the longitudinal shift, run from 117 to 923 cm⁻¹, and number 39. The lowest one's kinetic energy is 45% O, 44% V and 11% Li, and the highest one's 85% O and 14% V. With the field that a long polar wave brings, the highest frequency in any direction is 988 cm⁻¹, and that vibration's kinetic energy is 68% O and 29% V."]}, "run_times": {"this_calculation": ["VASP, r²SCAN finite-field permittivity and Born charges with their ground state (14 atoms, 100 k-points): 55 min on 16 vCPUs (AMD EPYC).", "VASP, r²SCAN forces in one displaced cell for Γ phonons, 20 runs (14 atoms, 60 k-points): 60 s to 3.7 min each on 16 vCPUs, summing to 44 min.", "Together these used 26 vCPU-hours."]}}